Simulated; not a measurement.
{"formula": "La2Mg4NiIr", "space_group": "Amm2", "property": "Bader charges", "method": {"name": "r²SCAN, with Bader's analysis of the density", "program": "our DFT code", "known_error": "In our tests on over 100 crystals, our DFT code's and VASP's mean charges of an element differed by 0.01 e in the median, and by about 0.3 e at most, in perchlorates, where our DFT code's match a calculation with all the electrons."}, "notes": ["Sites are numbered by element in the order of the structure's list, and are given only where an element's atoms differ by 0.05 e or more.", "A Bader charge is not an oxidation state: in a salt it's usually smaller, and in an alloy it also counts how the atoms share the space.", "Our own script averages the atoms' charges, and gives any maximum of the density on a bond between two like atoms of a non-metal or metalloid to those atoms.", "Electrons between the atoms, as in an electride, count as an atom's unless the density has a maximum there.", "The values leave out spin–orbit coupling."], "values": {"mean_charges_e": {"La": 1.11, "Mg": 1.01, "Ni": -2.8, "Ir": -3.48}, "charges_of_unlike_sites_e": {"La1": 1.02, "La2": 1.2}, "mean_basin_volumes_Å3": {"La": 26.3, "Mg": 12.1, "Ni": 36.6, "Ir": 43.5}}, "structure": {"cell": {"a": 8.42, "b": 4.181, "c": 10.279}, "sites": [["La", "2a", 0, 0, 0], ["La", "2b", 0.5, 0, 0.1245], ["Mg", "4c", 0.1935, 0, 0.7176], ["Mg", "4c", 0.3044, 0, 0.4034], ["Ni", "2a", 0, 0, 0.2858], ["Ir", "2b", 0.5, 0, 0.8352]], "relaxed_in": "r²SCAN", "starting_structure": "a calculated one from the Open Quantum Materials Database"}, "ground_state": {"method": "r²SCAN", "program": "our DFT code", "energy_above_hull_meV_per_atom": 1, "magnetic_order": "none"}, "run_times": {"this_property": ["Our DFT code, r²SCAN single point with Bader charges (8 atoms, 480 k-points): 33 s on 4 vCPUs (AMD EPYC)."]}}